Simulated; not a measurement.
{"formula": "Hf4In2CN", "space_group": "P-3m1", "property": "orbital make-up of the electronic states", "method": {"name": "r²SCAN, with Löwdin's projections of the states", "program": "our DFT code", "known_error": "In our tests on 61 crystals, our DFT code and VASP agreed within 0.05 eV on a centre and 1 point on a share nine times in ten, but another choice of orbitals often changes a share by 10 to 60% of itself, and typically moves a centre by 0.1 eV, or by 0.3 for an early metal's d and 0.7 for a metal's p."}, "notes": ["Our DFT code projects the states on free atoms' orbitals, made orthogonal by Löwdin's method, and our own script averages over energy, so counts and shares are approximate.", "A shell's centre is the mean energy of the middle 80% of its filled states, over all its element's atoms, and its marks are the means around their 10% and 90% points. Its count includes its share of the bonds, so a formally empty shell has one too.", "What a shell has below the lowest energy that is counted, as in the 2s bands of N, O and F, is left out, so its count can be short.", "Energies are from the Fermi level, and states are counted down to −12 eV, or −17 for In 5s. A shell may have gaps between its marks, so its centre is a mean and needn't be a level. Weight in a distant band can pull a mark far out, and the centre too.", "Densities of states are of both spins, and are converged to about 5%, except beside narrow peaks and in dips. Those at the Fermi level are averaged over about 0.1 eV, so beside a steep edge they take in its tail.", "The rest of the states lies in shells that aren't named, such as most elements' outer s, or in no orbital, as between the atoms. Most metals' empty p shells aren't projected on, so their neighbours' counts and shares take in part of that weight.", "These states are calculated without spin–orbit coupling, which would split Hf 5d and In 5p."], "structure": {"cell": {"a": 3.281, "c": 14.72}, "sites": [["Hf", "2d", "1/3", "2/3", 0.0836], ["Hf", "2d", "1/3", "2/3", 0.4172], ["In", "2d", "1/3", "2/3", 0.7485], ["C", "1a", 0, 0, 0], ["N", "1b", 0, 0, 0.5]], "relaxed_in": "r²SCAN", "starting_structure": "a calculated one from the Open Quantum Materials Database"}, "values": {"filled_shells": {"Hf 5d": {"electrons_per_atom": 2.8, "centre_eV": -2.93, "lower_mark_eV": -6.9, "upper_mark_eV": -0.6}, "In 5s": {"electrons_per_atom": 1.1, "centre_eV": -5.76, "lower_mark_eV": -8.6, "upper_mark_eV": -2.4}, "In 5p": {"electrons_per_atom": 2.2, "centre_eV": -2.92, "lower_mark_eV": -7.0, "upper_mark_eV": -1.1}, "C 2p": {"electrons_per_atom": 3.3, "centre_eV": -3.75, "lower_mark_eV": -5.4, "upper_mark_eV": -2.5}, "N 2p": {"electrons_per_atom": 4.0, "centre_eV": -6.0, "lower_mark_eV": -7.3, "upper_mark_eV": -4.7}}, "states_at_the_fermi_level_per_eV_per_atom": 0.39, "mean_states_per_eV_per_atom_in_ranges_from_the_fermi_level": {"−1.5 to 0 eV": 0.36, "−0.3 to 0 eV": 0.3, "0 to 0.3 eV": 0.33, "0 to 1.5 eV": 0.4}, "shares_at_the_fermi_level_percent": {"Hf 5d": 79, "In 5p": 10, "In 5s": 1, "N 2p": 1, "C 2p": 1, "the rest": 7}, "states_at_the_fermi_level_per_eV_per_atom_of_its_element": {"Hf 5d": 0.62, "In 5s": 0.019, "In 5p": 0.16, "C 2p": 0.036, "N 2p": 0.038}}, "ground_state": {"method": "r²SCAN", "program": "our DFT code", "energy_above_hull_meV_per_atom": 3, "magnetic_order": "none"}, "notes_on_the_results": {"notes": ["Within 1.5 eV of the Fermi level the density of states, per eV and atom and averaged over about 0.1 eV, is highest (0.84) at the lower end of that range. Within 1.5 eV of the Fermi level it is lowest (0.24) at −0.45 eV."]}, "run_times": {"this_property": ["Our DFT code, r²SCAN single point with density of states (8 atoms, 432 k-points, 2,645-point k-mesh for the density of states): 18 s on 16 vCPUs (AMD EPYC)."]}}